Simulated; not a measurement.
{"formula": "LiScOS", "space_group": "P2_1/c", "property": "relaxed structure and formation energy", "method": {"name": "r²SCAN", "program": "dft", "known_error": "On compounds other than oxides and halides in our tests, it missed measured formation enthalpies by 0.06 eV per atom and volumes by 1.6% on average. Its competing phases and elements may have used any of our builds. Put on one zero, their energies agreed within 0.13 meV per atom in nine of ten, but about one magnetic run in fifty ended in another state."}, "notes": ["A learned potential took the relaxation's first steps, and DFT finished it. No distortion of lower symmetry was looked for, except any that an order of spins or orbitals brings, so the crystal may be unstable against one.", "The hull is built from a list of measured and predicted phases of these elements, in the same method. Most of those were relaxed by a learned potential and then loosely by DFT, which in a few left the potential's cell as it was.", "In our tests the cohesive energies of 22 transition metals missed by 0.4 eV per atom on average, and a compound carries its elements' errors in proportion.", "Our list of phases has no other structure of this formula, so none was compared.", "The gap in r²SCAN is typically 20 to 30% too narrow, by our tests."], "values": {"formation_energy_eV_per_atom": -2.594, "energy_above_hull_meV_per_atom": 65, "cohesive_energy_eV_per_atom": 5.44, "band_gap_eV": 3.08, "gap_is_direct": false, "least_direct_gap_eV": 3.31, "density_g_per_cm3": 2.79, "volume_Å3_per_atom": 14.88, "magnetic_order": "none", "dimensions_of_bonding": 3, "is_polar": false, "nearest_neighbours_Å": {"Li–O": 1.95, "Sc–O": 2.06, "Li–S": 2.44}, "neighbours": {"Li": "1 O at 1.95 Å and 3 S (1 at 2.44, 1 at 2.46 and 1 at 2.56 Å) [LiOS₃, with angles of 90 to 154°]", "Sc": "3 O (1 at 2.06, 1 at 2.09 and 1 at 2.11 Å) and 3 S (1 at 2.58, 1 at 2.65 and 1 at 2.68 Å) [ScO₃S₃ octahedron, angles 82 to 108°]", "O": "1 Li at 1.95 Å and 3 Sc (1 at 2.06, 1 at 2.09 and 1 at 2.11 Å)", "S": "3 Li (1 at 2.44, 1 at 2.46 and 1 at 2.56 Å) and 3 Sc (1 at 2.58, 1 at 2.65 and 1 at 2.68 Å)"}, "shortest_distances_of_other_pairs_Å": {"Li–Li": 2.97, "Li–Sc": 3.11, "Sc–Sc": 3.12}, "lowest_mixture_of_other_formulas": [{"formula": "Sc2O3", "space_group": "Ia-3", "share_of_atoms": 0.417, "formation_energy_eV_per_atom": -3.857, "structure_is_from": "the Materials Project"}, {"formula": "LiScS2", "space_group": "R-3m", "share_of_atoms": 0.333, "formation_energy_eV_per_atom": -2.023, "structure_is_from": "the Materials Project"}, {"formula": "Li2S", "space_group": "Fm-3m", "share_of_atoms": 0.25, "formation_energy_eV_per_atom": -1.511, "structure_is_from": "the Materials Project"}], "energy_above_that_mixture_meV_per_atom": 65}, "structure": {"cell": {"a": 6.072, "b": 6.709, "c": 5.939, "beta": 100.35}, "sites": [["Li", "4e", 0.0785, 0.2403, 0.4151], ["Sc", "4e", 0.4785, 0.6229, 0.2744], ["O", "4e", 0.3687, 0.1483, 0.8882], ["S", "4e", 0.212, 0.6003, 0.864]], "relaxed_in": "r²SCAN", "before_relaxation": {"source": "a calculated one from the Open Quantum Materials Database", "space_group": "P2_1/c", "cell": {"a": 6.034, "b": 6.722, "c": 5.961, "beta": 99.73}, "sites": [["Li", "4e", 0.0704, 0.2366, 0.4089], ["Sc", "4e", 0.482, 0.6235, 0.2756], ["O", "4e", 0.3648, 0.147, 0.8884], ["S", "4e", 0.2126, 0.6023, 0.8687]]}}, "notes_on_the_results": {"notes": ["Through its 1 O and 3 S, Li shares edges with 1 Li and 2 Sc, and corners with 4 Li (Li–S–Li 73 to 106°) and 8 Sc. Through its 3 O and 3 S, Sc shares edges with 2 Li and 6 Sc, and corners with 8 Li.", "The formation energy is relative to bcc Li, hcp Sc (ferromagnetic in r²SCAN, unlike the real metal; the moments lower that metal by about 40 meV per Sc atom), O₂ molecules and orthorhombic S₈.", "No moments survive from a start with parallel spins.", "The band gap is indirect, from Γ to a point near k = (0.36, 0, −0.4). The least direct gap lies at a point near k = (0.29, 0, 0.38). Here k is in the reciprocal axes of the conventional cell."]}, "run_times": {"relaxation_and_ground_state": ["The learned potential PET-MAD, first guess at the structure, which DFT may not use (16 atoms): 10 s on 4 vCPUs (Intel Xeon).", "r²SCAN single point (16 atoms, 36 k-points, spin-polarised): 12 s on 4 vCPUs (Intel Xeon).", "r²SCAN single point (16 atoms, 160 k-points): 13 s on 16 vCPUs (Intel Xeon).", "r²SCAN relaxation (16 atoms, 36 k-points, 6 steps): 4 s on 16 vCPUs (Intel Xeon).", "r²SCAN single point with band energies (16 atoms, 36 k-points, bands at 96 k-points): 8 s on 16 vCPUs (Intel Xeon).", "r²SCAN single point with band energies, 2 runs (16 atoms, 36 k-points): 8 s (bands at 10 k-points) and 10 s (bands at 31 k-points) on 4 vCPUs (Intel Xeon).", "Together these used 9.3 vCPU-minutes."]}}